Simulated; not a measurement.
{"material": "amorphous Ta₇₃Ge₂₀Ga₇ oxide", "family": "optical oxide films and glasses", "design": {"base": "Ta", "second": "Ge", "second_percent": 20, "third": "Ga", "third_percent": 7, "fourth": null, "fourth_percent": 0}, "nominal_atomic_percent": {"Ga": 2.1, "Ge": 6.01, "O": 69.97, "Ta": 21.92}, "method": "One cell of this glass, which learned potentials quenched from the melt and DFT then relaxed. One cell's values scatter about the glass's. Springs kept the hot anions from pairing. So fast a quench leaves more disorder than a real glass has, and the composition may really crystallise or unmix. VASP then calculated the cells in r²SCAN+rVV10 at one k-point, without spin. A cell counts as relaxed if no force is over 0.15 eV/Å. A learned potential proposes how the ions follow a strain or a field, and directions in which it slides are pinned. That can leave one cell's modulus a fifth too high. The moduli are Voigt's averages, an upper bound. Neighbours are counted within 1.32 times the cation's usual distance to its three nearest anions, and their means are over the cations. The mean bond length averages each kind of bond's median. The formation energy is from the elements' crystals and molecules, whose runs had their own cutoff and k-meshes, with no correction. The electrons' responses are plain r²SCAN's. The spectrum is of independent electrons on a finer mesh, with the empty bands raised by HSE06's shift. Tauc's line is fitted where α is 30,000 to 200,000 per cm, and no gap is given where it ends well below the cells' lowest transitions. The index is at 633 nm, from ε∞ in a finite field, with that spectrum's dispersion.", "check_against_measurements": {"summary": "Against measurements on dense films and bulk glasses of oxides and oxynitrides, this method's mean error, and its root-mean-square error in a change, were: density 1% low and 5% (45 cases); Young's modulus 18% low and 21% (29 cases); index 1% high and 3% (34 cases); dielectric constant κ 3% low and 37% (76 cases); Tauc gap 13% low and 23% (31 cases, and 1 with no value). Over amorphous materials of all sorts, they were 1% high and 2% for 50 bond lengths, and 1% high and 13% for 53 coordination numbers. No formation energy or thermal conductivity was compared.", "properties": {"density": {"bar": "met", "least_change_taken_as_resolved": "12%"}, "Young's modulus": {"bar": "missed, with an error in a change of 21% (23% among films), against a bar of 11% and 64% for predicting no change", "least_change_taken_as_resolved": "26%"}, "refractive index": {"bar": "missed, with an error in a change of 4.1% among films, against a bar of 3.5% and 19% for predicting no change", "least_change_taken_as_resolved": "7%"}, "dielectric constant κ": {"bar": "missed, with an error in a change of 37% (45% among films), against a bar of 15% and 90% for predicting no change", "least_change_taken_as_resolved": "57%"}, "Tauc gap": {"bar": "missed, with an error in a change of 23%, against a bar of 9% and 39% for predicting no change", "least_change_taken_as_resolved": "26%"}, "mean bond length": {"bar": "missed, with an error in a change of 2.7% among films, against a bar of 2% and 22% for predicting no change", "least_change_taken_as_resolved": "4%"}, "mean coordination number": {"bar": "missed, with an error in a change of 13% (15% among films), against a bar of 10% and 69% for predicting no change", "least_change_taken_as_resolved": "17%"}}}, "atoms_in_the_cell": {"Ga": 2, "Ge": 6, "O": 70, "Ta": 22}, "density_g_per_cm3": 6.743, "youngs_modulus_gpa": 76.037, "mean_coordination": 5.2, "mean_bond_length_angstrom": 1.911, "formation_energy_ev_per_atom": -2.727, "static_dielectric_constant": 14.434, "refractive_index": 2.005, "tauc_gap_ev": 4.873, "bulk_modulus_gpa": 57.451, "shear_modulus_gpa": 29.716, "electronic_dielectric_constant": 3.873, "hse06_gap_between_levels_at_gamma_ev": 4.724, "failures": [], "structure_from_the_learned_potential": {"cubic_cell_side_angstrom": 11.23, "positions_angstrom": {"Ga": [[6.607, 3.08, 8.423], [4.039, 5.235, 8.201]], "Ge": [[1.147, 4.514, 7.545], [0.098, 3.289, 5.003], [3.043, 3.797, 10.949], [0.793, 1.694, 10.363], [5.703, 1.825, 10.982], [5.301, 5.383, 5.081]], "O": [[6.895, 2.806, 10.17], [10.062, 7.23, 0.368], [1.398, 4.309, 4.466], [8.934, 5.919, 2.154], [5.945, 4.907, 8.363], [2.987, 4.187, 1.388], [5.851, 9.911, 8.169], [11.03, 10.261, 9.401], [0.73, 0.851, 0.667], [0.272, 5.091, 8.928], [1.321, 6.963, 10.939], [10.344, 1.571, 9.831], [9.763, 3.968, 4.497], [0.571, 1.625, 4.564], [5.645, 0.128, 10.5], [5.652, 8.988, 2.808], [3.929, 6.892, 0.75], [3.094, 8.715, 2.558], [9.788, 9.809, 0.132], [2.703, 8.023, 4.954], [8.827, 5.424, 8.472], [10.528, 7.673, 9.279], [6.29, 6.78, 1.632], [7.286, 2.234, 3.965], [0.465, 0.063, 6.977], [0.122, 3.352, 6.757], [8.241, 10.6, 8.786], [6.897, 4.704, 5.408], [9.183, 10.165, 6.275], [3.278, 7.066, 8.443], [9.404, 1.592, 5.518], [8.213, 0.733, 0.294], [7.703, 2.751, 7.061], [4.11, 9.068, 10.688], [3.362, 10.558, 7.883], [4.8, 0.089, 3.735], [3.75, 1.272, 5.931], [6.091, 1.79, 1.453], [3.528, 5.251, 10.064], [0.14, 2.971, 2.311], [5.48, 6.758, 4.086], [7.702, 7.855, 7.695], [8.858, 8.356, 2.437], [0.227, 7.956, 4.007], [1.424, 8.737, 7.278], [4.097, 2.448, 10.685], [9.751, 0.855, 2.4], [11.096, 10.545, 3.941], [2.768, 3.975, 7.774], [1.833, 0.829, 9.287], [10.15, 4.541, 11.214], [7.024, 8.884, 5.339], [1.826, 9.077, 9.91], [2.798, 2.271, 3.217], [5.809, 7.523, 9.493], [3.196, 6.112, 3.173], [0.195, 5.691, 2.362], [1.215, 5.987, 6.537], [5.254, 1.825, 8.182], [8.0, 6.406, 10.536], [7.128, 8.95, 0.086], [1.42, 3.303, 10.52], [6.249, 11.085, 6.035], [2.32, 10.415, 5.041], [4.281, 6.005, 6.431], [0.508, 8.727, 1.586], [4.42, 4.062, 4.316], [1.957, 11.095, 2.742], [8.589, 3.176, 1.887], [7.604, 10.996, 3.149]], "Ta": [[0.322, 1.071, 2.504], [10.579, 7.405, 2.42], [4.505, 7.372, 2.508], [10.072, 4.381, 1.816], [8.101, 3.182, 5.28], [1.657, 9.242, 3.645], [7.133, 6.419, 8.819], [4.774, 0.37, 7.218], [6.301, 10.139, 4.059], [7.868, 1.45, 2.093], [1.482, 10.408, 8.367], [7.514, 9.632, 7.026], [3.027, 7.374, 10.416], [5.767, 9.521, 10.117], [10.495, 0.109, 5.548], [10.071, 5.904, 9.816], [2.448, 7.352, 6.627], [2.847, 4.267, 3.264], [3.134, 0.707, 4.184], [7.878, 7.445, 1.083], [9.322, 11.204, 10.184], [0.045, 8.684, 10.754]]}}, "structure_relaxed_by_dft": {"cubic_cell_side_angstrom": 11.181, "positions_angstrom": {"Ga": [[6.623, 3.086, 8.395], [4.002, 5.201, 8.122]], "Ge": [[1.101, 4.498, 7.495], [0.08, 3.243, 4.977], [3.002, 3.796, 10.864], [0.755, 1.698, 10.267], [5.668, 1.842, 10.944], [5.254, 5.335, 5.017]], "O": [[6.867, 2.846, 10.161], [10.045, 7.199, 0.439], [1.416, 4.257, 4.522], [8.922, 5.92, 2.234], [5.903, 4.886, 8.309], [2.943, 4.218, 1.342], [5.794, 9.85, 8.101], [10.981, 10.226, 9.394], [0.721, 0.855, 0.628], [0.268, 5.109, 8.897], [1.337, 6.943, 10.91], [10.247, 1.57, 9.767], [9.718, 3.957, 4.416], [0.614, 1.583, 4.558], [5.622, 0.151, 10.434], [5.682, 8.938, 2.735], [3.943, 6.814, 0.729], [3.131, 8.69, 2.509], [9.754, 9.758, 0.187], [2.764, 8.034, 4.916], [8.758, 5.332, 8.5], [10.453, 7.656, 9.284], [6.298, 6.705, 1.613], [7.212, 2.189, 3.975], [0.435, 0.052, 6.939], [0.046, 3.333, 6.738], [8.154, 10.473, 8.793], [6.842, 4.663, 5.393], [9.126, 10.13, 6.233], [3.259, 7.061, 8.369], [9.398, 1.601, 5.443], [8.166, 0.728, 0.314], [7.734, 2.732, 7.044], [4.097, 9.051, 10.67], [3.34, 10.515, 7.812], [4.787, 0.059, 3.715], [3.756, 1.316, 5.887], [6.042, 1.778, 1.469], [3.512, 5.245, 9.978], [0.171, 2.973, 2.35], [5.49, 6.732, 4.059], [7.679, 7.79, 7.657], [8.82, 8.345, 2.503], [0.256, 7.919, 4.069], [1.379, 8.699, 7.215], [4.05, 2.435, 10.629], [9.727, 0.903, 2.397], [11.068, 10.48, 3.866], [2.718, 3.931, 7.728], [1.818, 0.847, 9.201], [10.114, 4.52, 0.045], [6.943, 8.797, 5.322], [1.835, 9.041, 9.847], [2.742, 2.254, 3.124], [5.768, 7.493, 9.471], [3.184, 6.093, 3.168], [0.231, 5.657, 2.429], [1.156, 5.98, 6.491], [5.263, 1.829, 8.146], [7.997, 6.435, 10.51], [7.111, 8.951, 0.108], [1.371, 3.31, 10.444], [6.253, 11.05, 6.0], [2.299, 10.405, 5.01], [4.22, 5.952, 6.357], [0.54, 8.679, 1.644], [4.391, 4.014, 4.227], [1.981, 11.033, 2.697], [8.526, 3.182, 1.923], [7.626, 10.929, 3.157]], "Ta": [[0.365, 1.056, 2.48], [10.538, 7.371, 2.49], [4.518, 7.328, 2.474], [10.024, 4.365, 1.89], [8.066, 3.165, 5.248], [1.679, 9.191, 3.605], [7.1, 6.38, 8.792], [4.768, 0.385, 7.17], [6.292, 10.074, 4.029], [7.825, 1.438, 2.112], [1.476, 10.347, 8.318], [7.468, 9.571, 6.992], [3.045, 7.35, 10.356], [5.754, 9.495, 10.068], [10.461, 0.09, 5.484], [10.017, 5.866, 9.831], [2.424, 7.319, 6.567], [2.782, 4.263, 3.216], [3.129, 0.732, 4.155], [7.865, 7.46, 1.103], [9.268, 11.13, 10.16], [0.064, 8.646, 10.732]]}}, "run_times": ["melt and quench on the learned potential PET-MAD-S 1.6 (with VASP's single points, to correct its pressure), 6 runs (100 atoms): 6,638 to 13,135 s each on 4 vCPUs (AMD EPYC).", "r²SCAN+rVV10 relaxation in VASP, 6 runs (100 atoms): 957 to 4,287 s each on 16 vCPUs (AMD EPYC, Intel Xeon).", "r²SCAN response to a field in VASP, 4 runs (100 atoms): 2,995 to 4,108 s each on 16 vCPUs (AMD EPYC).", "r²SCAN+rVV10 force constants in VASP, 4 runs (100 atoms): 1,320 to 1,857 s each on 16 vCPUs (AMD EPYC, Intel Xeon).", "r²SCAN+rVV10 elastic constants in VASP, 6 runs (100 atoms): 2,215 to 3,425 s each on 16 vCPUs (AMD EPYC).", "HSE06 levels in VASP, 4 runs (100 atoms): 255 to 386 s each on 16 vCPUs (AMD EPYC, Intel Xeon).", "r²SCAN optical spectrum in VASP, 4 runs (100 atoms): 781 to 1,255 s each on 16 vCPUs (AMD EPYC, Intel Xeon).", "r²SCAN response to a field in VASP (again, by damped steps, as the Born charges had missed their sum rule) (100 atoms): 5,802 s on 16 vCPUs (AMD EPYC)."]}